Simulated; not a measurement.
{"formula": "Cs2VH4F10", "space_group": "P2_1/c", "property": "refractive index and optical absorption", "method": {"name": "r²SCAN+U by independent particles, moved to HSE06's gap, without excitons, local fields, phonons or spin–orbit coupling", "program": "dft", "known_error": "We have no test on magnets, and in our tests on 54 other crystals with direct gaps over 1.2 eV, it missed the refractive index measured below the gap by 3% on average."}, "notes": ["The onsets share the error of HSE06's gap. In our tests on 44 magnetic insulators of 3d metals, HSE06 missed the measured gap, mostly an edge of absorption, by 0.7 eV on average, and was usually too wide.", "The remaining notes are on the crystal's structure and ground state.", "In our tests on five chlorides and bromides, the gap in r²SCAN with a U was up to 1.5 eV too narrow. We have tested no fluoride, whose gap may be several eV too narrow.", "r²SCAN+U can choose the wrong magnetic order, or give one to a crystal that really has none.", "A U can give moments to a compound with one d electron that really has none, as it does the metal SrVO₃, and VO₂, whose ions really pair."], "caution": "Some of these results are doubtful; see the notes after them.", "values": {"refractive_index_at_long_wavelengths": 1.45, "electronic_permittivity": 2.12, "refractive_index_at_589_nm": 1.47, "refractive_index_at_589_nm_by_polarisation": {"along c": 1.44, "along b": 1.46, "perpendicular to the bc plane": 1.5}, "birefringence_at_long_wavelengths": 0.059, "birefringence_at_589_nm": 0.062, "abbe_number": 63, "onset_of_direct_absorption_at_1_per_μm_eV": 6.21, "onset_above_band_gap_eV": 2.65, "onset_of_direct_absorption_at_10_per_μm_eV": 6.54, "direct_absorption_at_589_nm_per_μm": 0, "efficiency_of_an_ideal_solar_cell_0.5_μm_thick_by_direct_absorption_percent": 0.0}, "structure": {"cell": {"a": 7.626, "b": 7.054, "c": 10.404, "beta": 116.34}, "sites": [["Cs", "4e", 0.3618, 0.2188, 0.8336], ["V", "2a", 0, 0, 0], ["H", "4e", 0.1765, 0.5989, 1.0017], ["H", "4e", 0.2221, 0.7049, 0.7695], ["F", "4e", 0.0252, 0.7497, 0.4485], ["F", "4e", 0.051, 0.5809, 0.6861], ["F", "4e", 0.257, 0.0365, 0.0599], ["F", "4e", 0.2811, 0.5073, 0.0362], ["F", "4e", 0.3422, 0.7253, 0.3202]], "relaxed_in": "r²SCAN+U (U = 1 eV on V)", "starting_structure": "a guess, made by putting other elements into another crystal's structure, and relaxing or resizing it with learned potentials"}, "ground_state": {"method": "r²SCAN+U", "program": "dft", "energy_above_hull_meV_per_atom": 0, "magnetic_order": "ferromagnetic", "kind_of_order_is_decided_in_this_method": false}, "notes_on_the_results": {"notes": ["Every transition is moved up by 1.95 eV, which makes the least direct gap 3.56 eV, as in HSE06. That is also its band gap.", "The transition across r²SCAN+U's least direct gap, at Γ, is forbidden or nearly so: its Kane energy 2|p|²/m is under 0.01 eV. No transition at that point up to 3.0 eV higher has a mean Kane energy of 1 eV.", "Direct absorption that is under 1 per μm, but can still matter in a thick piece, begins at the least direct gap of 3.56 eV.", "Some polarisation reaches 1 per μm at 6.19 eV, and at 6.42 eV all of them do, a spread of 0.23 eV. The first polarisation lies along b and the last at 12° from a, 90° apart.", "Up to 11 eV, the mean ε₂, smoothed by 0.1 eV, has peaks of 1.1 at 7.0 eV, 1.1 at 7.8 eV, 0.67 at 8.6 eV and 1.5 at 10.3 eV.", "The shift exceeds the gap that it corrects, so the strength of the absorption near the edge is uncertain. Where that absorption is strong, the index is uncertain too, even at long wavelengths. In a magnet one shift for all transitions is crude, and those within an ion's own shell, which colour many such crystals, are missing.", "The remaining notes are on the crystal's structure and ground state.", "The magnetic order is undecided, since the lowest states are too close to rank with confidence."]}, "run_times": {"this_property": ["HSE06 single point with band energies (34 atoms, 18 k-points, bands at 7 k-points, spin-polarised): 94 s on 16 vCPUs (Intel Xeon).", "r²SCAN+U single point with independent-particle optics (34 atoms, 100 k-points, 50-point k-mesh for the optics, 222 bands, k·p interpolation between the k-points, spin-polarised): 1.9 min on 16 vCPUs (Intel Xeon).", "r²SCAN+U single point with independent-particle optics (34 atoms, 100 k-points, 1 k-point for the optics, 59 empty bands, spin-polarised): 1.7 min on 16 vCPUs (Intel Xeon).", "Together these used 83 vCPU-minutes."]}}